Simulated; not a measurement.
{"formula": "Ag3OsI2Br6", "space_group": "C2/m", "property": "orbital make-up of the electronic states", "method": {"name": "r²SCAN+rVV10, with Löwdin's projections of the states", "program": "our DFT code", "known_error": "In our tests on 61 crystals, our DFT code and VASP agreed within 0.05 eV on a centre and 1 point on a share nine times in ten, but another choice of orbitals often changes a share by 10 to 60% of itself, and typically moves a centre by 0.1 eV, or by 0.3 for an early metal's d and 0.7 for a metal's p."}, "notes": ["Our DFT code projects the states on free atoms' orbitals, made orthogonal by Löwdin's method, and our own script averages over energy, so counts and shares are approximate.", "A shell's centre is the mean energy of the middle 80% of its filled states, over all its element's atoms, and its marks are the means around their 10% and 90% points. Its count includes its share of the bonds, so a formally empty shell has one too.", "Energies are from the Fermi level, and states are counted down to −12 eV, or −17 for I 5p and Br 4p. A shell may have gaps between its marks, so its centre is a mean and needn't be a level. Weight in a distant band can pull a mark far out, and the centre too.", "Densities of states are of both spins, and are converged to about 5%, except beside narrow peaks and in dips. Those at the Fermi level are averaged over about 0.1 eV, so beside a steep edge they take in its tail.", "The rest of the states lies in shells that aren't named, such as most elements' outer s, or in no orbital, as between the atoms. Most metals' empty p shells aren't projected on, so their neighbours' counts and shares take in part of that weight.", "These states are calculated without spin–orbit coupling, which would split Br 4p, I 5p and Os 5d.", "The remaining notes are on the crystal's structure and ground state.", "Without a U, r²SCAN+rVV10 can turn an insulating oxide or halide with moments into a metal.", "The magnetic orders were compared without spin–orbit coupling, which is strong on Os, and can change which is lowest.", "r²SCAN+rVV10 can give a metal moments that are too large, or that the real one lacks, and can choose the wrong order."], "structure": {"cell": {"a": 14.54, "b": 7.685, "c": 6.064, "beta": 92.84}, "sites": [["Ag", "2a", 0, 0, 0], ["Ag", "4f", 0.25, 0.25, 0.5], ["Os", "2d", 0, 0.5, 0.5], ["I", "4i", 0.1812, 0, 0.1994], ["Br", "4i", 0.3668, 0, 0.7394], ["Br", "8j", 0.0769, 0.2709, 0.7298]], "relaxed_in": "r²SCAN+rVV10", "starting_structure": "a calculated one from the Alexandria database"}, "values": {"filled_shells": {"Ag 4d": {"electrons_per_atom": 9.8, "centre_eV": -3.16, "lower_mark_eV": -4.3, "upper_mark_eV": -1.6}, "Os 5d": {"electrons_per_atom": 6.3, "centre_eV": -3.53, "lower_mark_eV": -5.4, "upper_mark_eV": -0.8}, "I 5p": {"electrons_per_atom": 5.3, "centre_eV": -2.23, "lower_mark_eV": -4.6, "upper_mark_eV": -0.6}, "Br 4p": {"electrons_per_atom": 5.3, "centre_eV": -3.13, "lower_mark_eV": -5.3, "upper_mark_eV": -1.0}}, "states_at_the_fermi_level_per_eV_per_atom": 0.2, "mean_states_per_eV_per_atom_in_ranges_from_the_fermi_level": {"−1.5 to 0 eV": 0.83, "−0.3 to 0 eV": 0.35, "0 to 0.3 eV": 0.44, "0 to 1.5 eV": 0.17}, "shares_at_the_fermi_level_percent": {"Os 5d": 32, "Br 4p": 28, "I 5p": 23, "Ag 4d": 13, "the rest": 3}, "states_at_the_fermi_level_per_eV_per_atom_of_its_element": {"Ag 4d": 0.11, "Os 5d": 0.76, "I 5p": 0.27, "Br 4p": 0.11}}, "ground_state": {"method": "r²SCAN+rVV10", "program": "our DFT code", "energy_above_hull_meV_per_atom": 7, "magnetic_order": "antiferromagnetic"}, "notes_on_the_results": {"notes": ["Within 1.5 eV of the Fermi level the density of states, per eV and atom and averaged over about 0.1 eV, is highest (1.38) at −1.35 eV. Within 1.5 eV of the Fermi level it is lowest (0.000) at +1.20 eV.", "The remaining notes are on the crystal's structure and ground state.", "Spin–orbit coupling takes the ground state's density of states at the Fermi level from 0.20 to 0.33 per eV per atom."]}, "run_times": {"this_property": ["Our DFT code, r²SCAN+rVV10 single point with density of states (24 atoms, 6×6×6 k-mesh, 10×10×10 k-mesh for the density of states, spin-polarised): 14 min on 16 vCPUs (Intel Xeon)."]}}